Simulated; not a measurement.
{"formula": "Pd2ZrAl", "space_group": "Fm-3m", "property": "surface energy and work function", "of": {"face": "(1 1 1)", "terminations": ["Pd, with Al at 0.93 Å beneath it as cut", "Zr, with Pd at 0.93 Å beneath it as cut"]}, "method": {"name": "r²SCAN on a slab", "program": "dft", "known_error": "In our r²SCAN tests, work functions were 0.2 eV too low on average and up to 0.7 (37 faces of 16 crystals), and five elements' mean surface energies within 21% of measurement; compounds' are untested."}, "notes": ["The surface stress is rough: in our test on one face of a metal, it went from 0.8 to 1.9 N/m with the mesh and the thickness.", "The cut breaks 22.4 Pd–Zr (2.78 Å), 16.8 Pd–Pd (3.21 Å), 16.8 Zr–Al (3.21 Å) and 11.2 Pd–Al (2.78 Å) bonds per nm², for the two new faces together.", "The slab's two sides differ, so its energy and stress are their means, and any pair of numbers is in the order of the terminations.", "The slab is bare and stoichiometric. A learned potential (PET-OMat) chose its cut and starting positions, from which r²SCAN relaxed it, with its middle held. A reconstruction may have been missed, and no other thickness was tried.", "The remaining notes are on the crystal's structure and ground state.", "A real form can lie above another if it is made at high pressure or temperature. DFT can also misrank two forms, as r²SCAN puts rutile above anatase, and hcp Co above bcc."], "caution": "The crystal's structure or ground state is in some doubt; see the notes after the results.", "structure": {"cell": {"a": 6.423}, "sites": [["Pd", "8c", 0.25, 0.25, 0.25], ["Zr", "4a", 0, 0, 0], ["Al", "4b", 0.5, 0.5, 0.5]], "relaxed_in": "r²SCAN", "starting_structure": "a calculated one from the Materials Project", "slab": {"atoms": 16, "thickness_A": 14.8, "surface_cell": {"a": 4.54, "b": 4.54, "gamma": 120.0}}}, "values": {"mean_surface_energy_J_per_m2": 1.79, "work_function_eV": [4.14, 2.74], "mean_tensile_surface_stress_averaged_over_directions_N_per_m": 3.3, "outer_atoms_move_out_from_slab_middle_A": [{"Pd": -0.29}, {"Zr": -0.11}]}, "ground_state": {"method": "r²SCAN", "program": "dft", "energy_above_hull_meV_per_atom": 27, "magnetic_order": "none"}, "notes_on_the_results": {"notes": ["Another cut of this face gives 1.68 J/m².", "The remaining notes are on the crystal's structure and ground state.", "The crystal lies 27 meV per atom above another structure of this formula, one from OQMD in space group P6_3/mmc."]}, "run_times": {"this_property": ["The learned potential PET-OMat, first guess at the structure, which DFT may not use (4 atoms): 10 s on 4 vCPUs (Intel Xeon).", "The learned potential PET-OMat, screening and relaxations of candidate slabs, 3 runs (at most 112 atoms): from 30 s (1 face) to 1.9 min (8 faces) on 16 vCPUs (Intel Xeon), summing to 3.0 min.", "r²SCAN relaxation in a fixed cell, 5 runs (cell with vacuum): from 16 s (20 atoms, 64 k-points, 5 steps) to 81 s (40 atoms, 32 k-points, 9 steps) on 16 vCPUs (AMD EPYC), summing to 3.3 min.", "r²SCAN single point, 4 runs (cell with vacuum): from 20 s (20 atoms, 144 k-points) to 57 s (40 atoms, 72 k-points) on 16 vCPUs (AMD EPYC), summing to 2.7 min.", "r²SCAN single point, 6 runs: from 30 s (4 atoms, 2,592 k-points) to 1.8 min (8 atoms, 1,512 k-points) on 4 vCPUs (AMD EPYC), summing to 6.0 min.", "Together these used 2.8 vCPU-hours.", "These runs were for 5 cuts of its faces together."]}}